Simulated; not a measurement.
{"formula": "Ag2TeO4", "space_group": "Fddd", "property": "relaxed structure and formation energy", "method": {"name": "r²SCAN", "program": "our DFT code", "known_error": "On oxides and halides in our tests, it missed measured formation enthalpies by 0.07 eV per atom and volumes by 1% on average. Its competing phases and elements may have used any of our builds. Put on one zero, their energies agreed within 0.13 meV per atom in nine of ten, but about one magnetic run in fifty ended in another state."}, "notes": ["The values with spin–orbit coupling rest on a further run, with no atom moved. All the others leave it out. In our tests on six compounds, our DFT code and VASP differed by 0.01 eV per atom on average in the coupling's effect on the formation energy.", "The hull is built from a list of measured and predicted phases of these elements, in the same method. Most of those were relaxed by a learned potential and then loosely by DFT, which in a few left the potential's cell as it was.", "In our tests the cohesive energies of 22 transition metals missed by 0.4 eV per atom on average, and a compound carries its elements' errors in proportion.", "The crystal's relaxation began in space group C2/c with 14 atoms in the primitive cell, and ended within 0.03 Å of the higher symmetry of space group Fddd.", "The formation energy is relative to fcc Ag, trigonal Te and O₂ molecules.", "A real form can lie above another if it is made at high pressure or temperature. DFT can also misrank two forms, as r²SCAN puts rutile above anatase, and hcp Co above bcc.", "r²SCAN puts Cu's and Ag's filled d levels too high, so such a compound's gap is typically 0.8 to 1.5 eV too narrow, and can close."], "caution": "Some of these results are doubtful; see the notes after them.", "values": {"formation_energy_eV_per_atom": -0.559, "energy_above_hull_meV_per_atom": 120, "cohesive_energy_eV_per_atom": 3.33, "band_gap_eV": 0.0, "states_at_fermi_level_per_eV_per_atom": 0.04, "unenhanced_sommerfeld_coefficient_mJ_per_K2_per_mol_of_atoms": 0.1, "density_g_per_cm3": 6.27, "volume_Å3_per_atom": 15.42, "magnetic_order": "none", "formation_energy_with_spin_orbit_eV_per_atom": -0.548, "band_gap_with_spin_orbit_eV": 0.0, "states_at_fermi_level_with_spin_orbit_per_eV_per_atom": 0.06, "dimensions_of_bonding": 3, "is_polar": false, "nearest_neighbours_Å": {"Te–O": 1.83, "Ag–O": 2.3}, "neighbours": {"Ag": "6 O (2 at 2.30, 2 at 2.49 and 2 at 2.82 Å) and 1 Ag at 3.16 Å", "Te": "4 O at 1.83 Å [TeO₄ tetrahedron, angles 105 to 112°]", "O": "1 Te at 1.83 Å and 3 Ag (1 at 2.30, 1 at 2.49 and 1 at 2.82 Å)"}, "lowest_mixture_of_other_formulas": [{"formula": "Ag2Te2O7", "space_group": "Imma", "share_of_atoms": 0.629, "formation_energy_eV_per_atom": -0.772, "structure_is_from": "the Materials Project"}, {"formula": "Ag6TeO6", "space_group": "R-3", "share_of_atoms": 0.371, "formation_energy_eV_per_atom": -0.48, "structure_is_by_analogy": true}], "energy_above_that_mixture_meV_per_atom": 104}, "structure": {"origin_choice": 2, "cell": {"a": 6.515, "b": 10.225, "c": 12.964}, "sites": [["Ag", "16f", 0.125, 0.4704, 0.125], ["Te", "8a", 0.125, 0.125, 0.125], ["O", "32h", 0.0337, 0.2656, 0.4538]], "relaxed_in": "r²SCAN", "before_relaxation": {"source": "a calculated one from the Materials Project", "space_group": "C2/c", "cell": {"a": 6.581, "b": 10.568, "c": 7.313, "beta": 116.72}, "sites": [["Ag", "4e", 0, 0.0245, 0.25], ["Ag", "4e", 0, 0.7191, 0.25], ["Te", "4e", 0, 0.3774, 0.25], ["O", "8f", 0.0802, 0.2688, 0.0914], ["O", "8f", 0.2403, 0.4858, 0.4064]]}}, "notes_on_the_results": {"notes": ["DFT reaches this structure both by itself and after a learned potential has taken the relaxation's first steps. No distortion of lower symmetry was looked for, except any that an order of spins or orbitals brings, so the crystal may be unstable against one.", "The states at the Fermi level are averaged over about 0.1 eV. Its bands overlap so little that this average may be what gives it most of them, so they and the Sommerfeld coefficient are only rough.", "Through its 6 O, Ag shares edges with 4 Ag and 1 Te, and corners with 4 Ag (Ag–O–Ag 120°) and 4 Te. Through its 4 O, Te shares edges with 2 Ag, and corners with 8 Ag.", "The crystal lies 120 meV per atom above another structure of this formula, one from the Materials Project in space group C2/c. That structure has a formation energy of −0.679 eV per atom and 13.7 Å³ per atom, and is listed with 42 atoms in its primitive cell. On its own mesh of k-points, that structure's gap is 0.3 eV in r²SCAN (a full calculation, which looks between those k-points, may find it up to 1 eV narrower, or closed). The Materials Project or the COD lists a sample in that space group.", "The relaxed crystal is itself among the listed phases, one from the Materials Project, and the Materials Project or the COD lists a sample in that entry's space group, which needn't be the relaxed crystal's.", "No lower state came from starting with parallel or opposed spins.", "Any gap is under 0.05 eV, as the valence and conduction bands touch or nearly do. They are at most 0.02 eV apart.", "With spin–orbit coupling any gap is at most 0.01 eV."]}, "run_times": {"relaxation_and_ground_state": ["The learned potential PET-MAD, first guess at the structure, which DFT may not use (14 atoms): 20 s on 4 vCPUs (AMD EPYC).", "Our DFT code, r²SCAN single point, 4 runs (14 atoms): from 18 s (48 k-points, spin-polarised) to 30 s (96 k-points, light settings) on 4 vCPUs (Intel Xeon), summing to 1.8 min.", "Our DFT code, r²SCAN single point, 7 runs (spin-polarised, light settings): from 11 s (14 atoms, 100 k-points) to 20 s (28 atoms, 48 k-points) on 16 vCPUs (Intel Xeon), summing to 96 s.", "Our DFT code, r²SCAN relaxation, 3 runs (14 atoms): from 13 s (448 k-points, 2 steps) to 42 s (180 k-points, 10 steps) on 16 vCPUs (Intel Xeon), summing to 73 s.", "Our DFT code, r²SCAN single point with band energies, 2 runs (14 atoms, 192 k-points): 15 s (bands at 66 k-points) and 25 s (bands at 337 k-points) on 16 vCPUs (Intel Xeon).", "Our DFT code, r²SCAN single point with density of states (14 atoms, 100 k-points, 800-point k-mesh for the density of states): 21 s on 16 vCPUs (Intel Xeon).", "Our DFT code, r²SCAN+SOC single point with density of states (14 atoms, 100 k-points, 800-point k-mesh for the density of states): 5.0 min on 16 vCPUs (Intel Xeon).", "Our DFT code, r²SCAN+SOC single point with band energies (14 atoms, 100 k-points, bands at 12 k-points): 18 s on 16 vCPUs (Intel Xeon).", "Together these used 2.6 vCPU-hours."]}}